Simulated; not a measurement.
{"title": "A matched pair for the selective deposition of Ru: Ru(tmm)(CO)₃, with BuCHCH₂ as the inhibitor, on Ru(0001) and on SiOCH", "precursor": "Ru(tmm)(CO)₃ [tricarbonyl(trimethylenemethane)ruthenium]", "inhibitor": "BuCHCH₂ [1-hexene]", "series": ["Selective deposition: Ru(tmm)(CO)₃ [tricarbonyl(trimethylenemethane)ruthenium], after each inhibitor, on two surfaces. The first is bare Ru(0001), and the second is methylated amorphous SiO₂ (a model of SiOCH), with 2.8 Si–CH₃ and 1.4 OH per nm²"], "method": "Plane-wave PAW DFT, on periodic slabs. Learned potentials quenched any glass and proposed the poses and paths, and r²SCAN+rVV10 refined the lowest, so it gives the structures, bond lengths and charges. The other functionals' energies are single points on those structures, with hybrids only where the slab has a gap. A lower pose or path may exist, and only a few sorts of first reaction were searched. On a layer those were up to three sorts at what is left of the surface, and one attack on the inhibitor.", "known_errors": "Such calculations failed our test of whether they predict a measured selectivity. A kinetic rule, which we fixed beforehand, turned their energies into a call of growth on one surface, on the other, or with no selectivity. It was right for 22 of 50 published cases (44%), where always saying “no selectivity” is right for 25. Of the 25 selective cases it got 6 and had 3 backwards, and it called 9 of the other 25 selective. Where all the functionals agreed it was right for 19 of 38. On 24 further cases it got 11, as does that same guess. This tests the slabs, the energies and that rule together, and says nothing of any one energy's accuracy. The simpler comparisons of rates that are given here weren't tested themselves, and neither they nor the methods' agreement should be read as a forecast of whether or where a film grows. Each surface is one small, ideal patch, which is taken to stay as it is. A rate is that of the most reactive site that was found, however scarce, so a face with few such sites can seem as reactive as one with many. Steps, grain boundaries, dirt, later reactions, the precursor's decomposition in the gas and the growth of nuclei are left out, so a ratio of first steps' rates isn't a film's selectivity. This method's transition states missed our check against measurements: r²SCAN+rVV10 put 18 of 19, mostly of small molecules on silicon and metals, lower against the gas than experiments do, and was off by 0.38 eV on average (76% of their mean size, or 3.7 decades in a rate at 250 °C), and rev-vdW-DF2 by 0.30 eV (59%). A second check judged r²SCAN+rVV10's mean errors by pass marks that we fixed beforehand. Its measurements are mostly of small molecules, and its desorptions mostly of weakly bound ones, near 200 K. The 55 free-energy barriers to desorption from metals were 22% off, mostly too high, which passes, but is no better than guessing one value for all (rev-vdW-DF2 was 30% off, mostly too low, and misses). Without Au and Ag r²SCAN+rVV10's error is 32%, which would miss. The 31 on bare oxides and graphite were 18% off, which passes (rev-vdW-DF2 was 29% off, and misses). The 20 prefactors of desorption were 1.5 decades off, mostly too high, which only just passes, but is no better than guessing one value for all. The 16 free-energy barriers to a first reaction on metals were 26% off, mostly too low, which misses (rev-vdW-DF2 was 26% off, mostly too low, and misses). The 14 free-energy barriers to a layer's decomposition on metals were 51% off, mostly too high, which misses, and is no better than guessing one value for all (rev-vdW-DF2 was 50% off, and misses). The worst was four times too high, in a perfect layer that left its fragments no free site, and 3 more layers gave no value. The 10 chances that a precursor reacts at a collision were 4.2 decades off, too high in 8, which misses, and is no better than guessing one value for all (rev-vdW-DF2 was 4.0 decades off, too high in 8, and misses). About half of those references are our estimates from the dose that saturates a face, whereas the calculation is for its best site. The 12 chances that H₂ or CH₄ reacts at a collision with a metal were 1.6 decades off, too high in 12, which passes (rev-vdW-DF2 was 1.0 decades off, too high in 10, and passes). The 43 full layers' densities were 27% off, which misses. On metals the outcome was right for 42 of 43 molecules that react on heating, and 18 of 27 that leave whole, which misses. Another 5 of its slowest cases hadn't ended. No rate was checked for a precursor of Mo, Ru or Hf, on a native oxide, or for any precursor on a layer. The SiOCH slab may not be in its lowest form. ", "definitions": "Energies are electronic ones, in eV, with no zero-point term. A binding energy, a top and a reaction energy count from the surface and the molecule apart, and are negative where they lie lower. A reaction's top is its highest saddle, or what stands in for one, and its products may lie higher still. Its barrier is that top above the whole molecule's bound state, as it's given. No barrier was searched between that state and the gas or a path's start, so the desorption barrier is taken as the binding's size. A reaction's values are those of the site where its path was followed, and its product may lie lower at another. A table of the fastest reaction's rates takes each method's own fastest at each temperature. But on a layer each reaction's way in from the gas was followed too, and gives the top where it's the harder step. A star marks what is bound to the surface, and ·H a molecule or ligand that has taken up a hydrogen.", "rates": {"about": "Rates are by transition-state theory, from each named method's energies on r²SCAN+rVV10's structures, with a value for each temperature. The spread is the range of the methods' logarithms. rev-vdW-DF2 and optB88-vdW are close kin, so their agreement shows little. Gases are ideal, with their translation, rigid rotation, symmetry number and spin. Calculated vibrations are r²SCAN+rVV10's harmonic ones, of the whole molecule and of the surface's light atoms that it engages. A small imaginary one counts as real, and any under 50 cm⁻¹ is raised to that. Estimated vibrations come from a rule of ours, which turns a gas's rigid motions into soft vibrations and is fitted to calculated ones, so their prefactors are only typical ones. On 919 calculated states, most of them outside that fit, it misses the free energy's thermal part by 12% on average (about 13-fold in a rate at 280 °C), and by far more with bulky ligands, so it's shifted to match a like calculated state where there is one. For a bulky precursor that is bonded or reacting on an insulator's layer, that shift instead comes from fits of ours to how tightly its structure is held, made on about 4,000 calculated states. With each face left out in turn, they miss those states' thermal part by 5% on average (about threefold in a rate at 250 °C). They're less sure in the most crowded states, and at a top that is no saddle. On a conductor's layer the same fits are used, and are less sure, since they were made on insulators. They're corrected there by half of their mean miss on the clean face, for that precursor or else for others. Every site is taken to cover 0.2 nm², to match the calculated one, to ignore its neighbours and to trap each molecule that strikes it while it's empty. Desorption follows from that by detailed balance. “At once” marks a constant over kT/h, about 10¹³ s⁻¹, where this theory fails and no spread is given. A reaction's rate is how fast an unreacted site is converted for good, if that were its only reaction. A product can fall back until its by-product leaves, or until a further step uses it up, which is assumed to take a second. Only the time that a site spends unreacted is counted, so a rate can exceed that step's. An H atom that splits off an arriving molecule on a metal is assumed not to return. The rate includes the wait for a molecule, so it can't exceed the collisions, and methods that all reach that limit may still differ on the barrier. Tunnelling, other conformers and a weakly bound molecule's free gliding are left out, so the spread isn't the whole error. These are single steps on an ideal face, and not rates of growth.", "celsius": [150, 250, 350], "pressures_Pa": {"precursor": 10, "inhibitor": 100}}, "surfaces": {"Ru(0001)": {"is": "bare Ru(0001)", "work_function_eV": {"r²SCAN+rVV10": 5.15}}, "SiOCH": {"is": "methylated amorphous SiO₂ (a model of SiOCH), with 2.8 Si–CH₃ and 1.4 OH per nm²", "note": "This is one patch of 1.5 nm² of one glass, whose sites differ from each other and from other patches'. It has strained small rings, and hollows about 5 Å deep. Its methyls are all on top, where a real low-k film also has them inside, and often pores.", "slab's_band_edges_from_the_vacuum_eV": {"r²SCAN+rVV10": {"highest_filled": -7.73, "lowest_empty": -1.43}, "HSE06-D3(BJ)": {"highest_filled": -8.57, "lowest_empty": -1.24}}}}, "precursor_on_the_clean_surfaces": {"Ru(0001)": {"doubts": ["Some of these results are doubtful; see the notes after them."], "whole_molecule": {"held_by": "10 bonds between its C and the face's Ru, 3 bonds between its Ru and the face's Ru and 1 bond between its O and the face's Ru", "shortest_distances_Å": {"its C to the face's Ru": 2.0, "its Ru to the face's Ru": 2.66, "its O to the face's Ru": 2.19}, "its_most_stretched_bond": "Ru–C, by 61%", "bader_charge_of_the_bound_molecule_e": -1.39, "binding_energy_eV": {"r²SCAN+rVV10": -4.17, "rev-vdW-DF2": -3.54, "optB88-vdW": -3.2, "spread": "0.97 eV (23%)"}, "vibrations": "calculated", "desorption": {"log10_prefactor_per_second_at_250_C": 18.9, "log10_rate_constant_per_second": {"r²SCAN+rVV10": [-32.3, -22.5, -15.8], "rev-vdW-DF2": [-24.7, -16.3, -10.7], "optB88-vdW": [-20.7, -13.1, -8.0], "spread": [11.6, 9.4, 7.8]}}}, "fastest_reaction_by_r²SCAN+rVV10_at_250_C": {"equation": "Ru(tmm)(CO)₃ → C₇H₅O₃Ru* + H*, by C–H scission", "doubts": ["Its top is the highest structure on the lowest way through all that DFT's search calculated, and may be no true saddle.", "Some of these results are doubtful; see the notes after them."], "sort": "scission of one of its C–H bonds", "lengths_at_its_top_Å": {"C–H, parting": 1.57}, "bader_charge_of_the_gas's_atoms_at_its_end_e": -1.74, "reaction_energy_eV": {"r²SCAN+rVV10": -4.55, "rev-vdW-DF2": -3.88, "optB88-vdW": -3.49, "spread": "1.06 eV (23%)"}, "vibrations": "calculated", "log10_prefactor_per_second_at_250_C": 13.1, "notes_on_the_results": {"doubts": ["An approximate top stands in for its transition state, so its rate is rough."]}}, "other_reactions": [{"equation": "Ru(tmm)(CO)₃ → Ru(tmm)(CO)₂* + CO*", "doubts": ["Some of these results are doubtful; see the notes after them."], "r²SCAN+rVV10": {"reaction_energy_eV": -4.26}, "notes_on_the_results": {"doubts": ["At 250 °C its product mostly falls back.", "Its top has no imaginary vibration among the atoms that were moved, so it's very flat, or needs more of the face to move.", "Its reaction energy is that of a lower form of the product, to which no way was calculated."]}}], "notes_on_the_results": {"doubts": ["The bound molecule has a bond far longer than in the gas (Ru–C, by 61%), so it's only loosely called whole. Its binding, and the barriers that count from it, are those of a molecule that has already opened or partly come apart."]}}, "SiOCH": {"cell": "1.45 nm², 109 atoms before the gas, 1×1 k-points and 540 eV", "whole_molecule": {"held_by": "1 hydrogen bond between its O and the face's H", "shortest_distances_Å": {"its O to the face's H": 2.1}, "bader_charge_of_the_bound_molecule_e": 0.0, "binding_energy_eV": {"r²SCAN+rVV10": -0.62, "rev-vdW-DF2": -0.55, "optB88-vdW": -0.78, "HSE06-D3(BJ)": -0.7, "ωB97M-V": -0.64, "spread": "0.23 eV (37%)"}, "vibrations": "calculated", "desorption": {"log10_prefactor_per_second_at_250_C": 17.4, "log10_rate_constant_per_second": {"r²SCAN+rVV10": [11.4, 12.6, "at once"], "rev-vdW-DF2": [12.3, "at once", "at once"], "optB88-vdW": [9.5, 11.0, 12.0], "HSE06-D3(BJ)": [10.5, 11.8, 12.7], "ωB97M-V": [11.2, 12.4, "at once"], "spread": [2.8, null, null]}}}, "fastest_reaction_by_r²SCAN+rVV10_at_250_C": {"equation": "O–H* + Ru(tmm)(CO)₃ → O–Ru(CO)₃(tmm·H)*", "doubts": ["Some of these results are doubtful; see the notes after them."], "sort": "addition of the face's O–H to its tmm ligand and its Ru", "lengths_at_its_top_Å": {"O–H, parting": 0.99, "H–C, forming": 1.87, "Ru–O, forming": 2.7}, "bader_charge_of_the_gas's_atoms_at_its_end_e": 0.73, "reaction_energy_eV": {"r²SCAN+rVV10": -0.94, "rev-vdW-DF2": -0.77, "optB88-vdW": -1.09, "HSE06-D3(BJ)": -0.95, "ωB97M-V": -1.05, "spread": "0.32 eV (34%)"}, "vibrations": "calculated", "log10_prefactor_per_second_at_250_C": 13.0, "notes_on_the_results": {"doubts": ["By r²SCAN+rVV10 at 250 °C its product mostly falls back, so its rate rests on the assumed further step, and would be higher if that is quicker.", "Its saddle is very loose, or another motion's.", "Its reaction energy is that of a lower form of the product, to which no way was calculated."]}}, "other_reactions": [{"equation": "Ru(tmm)(CO)₃ → Ru(tmm)(CO)₂* + CO", "r²SCAN+rVV10": {"reaction_energy_with_the_by_product_in_the_gas_eV": 1.17}}]}}, "inhibitor_on_the_clean_surfaces": {"Ru(0001)": {"whole_molecule": {"held_by": "4 bonds between its C and the face's Ru", "shortest_distances_Å": {"its C to the face's Ru": 2.14}, "its_most_stretched_bond": "C–C, by 10%", "bader_charge_of_the_bound_molecule_e": -0.34, "binding_energy_eV": {"r²SCAN+rVV10": -2.16, "rev-vdW-DF2": -1.77, "optB88-vdW": -1.66, "spread": "0.50 eV (23%)"}, "vibrations": "calculated", "desorption": {"log10_prefactor_per_second_at_250_C": 19.3, "log10_rate_constant_per_second": {"r²SCAN+rVV10": [-7.1, -2.0, 1.4], "rev-vdW-DF2": [-2.4, 1.7, 4.5], "optB88-vdW": [-1.1, 2.8, 5.4], "spread": [6.0, 4.8, 4.0]}}}, "fastest_reaction_by_r²SCAN+rVV10_at_250_C": {"equation": "BuCHCH₂ → C₆H₁₁* + H*, by C–H scission", "doubts": ["Some of these results are doubtful; see the notes after them."], "sort": "scission of one of its C–H bonds", "lengths_at_its_top_Å": {"C–H, parting": 1.55}, "bader_charge_of_the_gas's_atoms_at_its_end_e": -0.77, "reaction_energy_eV": {"r²SCAN+rVV10": -2.54, "rev-vdW-DF2": -2.1, "optB88-vdW": -1.92, "spread": "0.62 eV (24%)"}, "vibrations": "calculated", "log10_prefactor_per_second_at_250_C": 13.3, "notes_on_the_results": {"doubts": ["By r²SCAN+rVV10 at 250 °C its H could return within a second, so its rate holds only if that H is carried off."]}}}, "SiOCH": {"cell": "1.45 nm², 109 atoms before the gas, 1×1 k-points and 540 eV", "whole_molecule": {"held_by": "no bond or hydrogen bond, going by distances", "shortest_distances_Å": {"its C to the face's H": 2.2}, "bader_charge_of_the_bound_molecule_e": 0.03, "binding_energy_eV": {"r²SCAN+rVV10": -0.67, "rev-vdW-DF2": -0.63, "optB88-vdW": -0.86, "HSE06-D3(BJ)": -0.76, "ωB97M-V": -0.7, "spread": "0.23 eV (34%)"}, "vibrations": "calculated", "desorption": {"log10_prefactor_per_second_at_250_C": 17.1, "log10_rate_constant_per_second": {"r²SCAN+rVV10": [10.5, 11.7, 12.6], "rev-vdW-DF2": [10.8, 12.0, 12.8], "optB88-vdW": [8.1, 9.9, 11.0], "HSE06-D3(BJ)": [9.3, 10.8, 11.8], "ωB97M-V": [10.0, 11.4, 12.3], "spread": [2.7, 2.1, 1.8]}}}, "fastest_reaction_by_r²SCAN+rVV10_at_250_C": {"equation": "O–H* + BuCHCH₂ → O–(BuCHCH₂·H)*", "sort": "addition of the face's O–H across its C=C bond", "lengths_at_its_top_Å": {"O–H, parting": 1.57, "H–C, forming": 1.19, "C–O, forming": 2.27}, "bader_charge_of_the_gas's_atoms_at_its_end_e": 0.64, "reaction_energy_eV": {"r²SCAN+rVV10": -1.15, "rev-vdW-DF2": -1.04, "optB88-vdW": -1.26, "HSE06-D3(BJ)": -1.22, "ωB97M-V": -1.18, "spread": "0.22 eV (19%)"}, "vibrations": "calculated", "log10_prefactor_per_second_at_250_C": 11.6}, "other_reactions": [{"equation": "BuCHCH₂ → C₆H₁₂(CH₃)*, with what it took from the face in brackets", "r²SCAN+rVV10": {"reaction_energy_eV": -1.14}}]}}, "inhibitor_layers": {"Ru(0001)": {"form": "a layer of C₆H₁₁ from BuCHCH₂, held by C–Ru bonds (BuCHCH₂ → C₆H₁₁* + ½ H₂)", "height_Å": 7.5, "bonds_to_the_face": {"C–Ru": {"for_each_molecule": 4.0, "mean_Å": 2.17}}, "share_of_the_face_hidden_from_above": 0.95, "widest_opening_from_above_Å": 1.5, "widest_opening_with_one_missing_Å": 2.8, "energy_of_adding_the_first_eV": {"r²SCAN+rVV10": -1.88, "rev-vdW-DF2": -1.56, "optB88-vdW": -1.45, "spread": "0.43 eV (23%)"}}, "SiOCH": {"no_layer": "No layer was built, since by r²SCAN+rVV10 the whole molecule leaves within a second even at 100 °C, and no reaction that was found would leave a lasting product within an hour at 1 kPa and up to 400 °C."}}, "precursor_on_a_full_layer": {"Ru(0001)": {"cell": "1.57 nm², with 219 atoms in the slab and its layer, 2×2 k-points and a cutoff of 540 eV", "not_searched": ["No attack on the inhibitor was searched, since none of the usual sorts suits it and this precursor."], "whole_molecule": {"held_by": "no bond or hydrogen bond, going by distances", "shortest_distances_Å": {"its H to an inhibitor's H": 2.16}, "height_of_its_Ru_above_the_undisturbed_layer's_highest_heavy_atom_Å": 1.0, "bader_charge_of_the_bound_molecule_e": -0.01, "binding_energy_eV": {"r²SCAN+rVV10": -0.55, "rev-vdW-DF2": -0.44, "optB88-vdW": -0.73, "spread": "0.29 eV (53%)"}, "vibrations": "estimated", "desorption": {"log10_rate_constant_per_second": {"r²SCAN+rVV10": [12.3, "at once", "at once"], "rev-vdW-DF2": ["at once", "at once", "at once"], "optB88-vdW": [10.2, 11.6, 12.6]}}}, "other_reactions": [{"equation": "Ru(tmm)(CO)₃ → C₇H₅O₃Ru* + H*, by C–H scission", "doubts": ["Some of these results are doubtful; see the notes after them."], "r²SCAN+rVV10": {"reaction_energy_eV": 0.93}, "notes_on_the_results": {"doubts": ["Its saddle wasn't followed down to the reactants and the products.", "The search moved inhibitors by up to 2.0 Å across the face, and the energies include that. No barrier to those moves was calculated, so the layer may block more than this shows."]}}]}}, "precursor_on_a_layer_with_one_molecule_missing": {"Ru(0001)": {"cell": "1.57 nm², with 202 atoms in the slab and its layer, 2×2 k-points and a cutoff of 540 eV", "doubts": ["Some of these results are doubtful; see the notes after them."], "not_searched": ["No attack on the inhibitor was searched, since none of the usual sorts suits it and this precursor."], "whole_molecule": {"held_by": "no bond or hydrogen bond, going by distances", "shortest_distances_Å": {"its H to the face's Ru": 2.64}, "height_of_its_Ru_above_the_undisturbed_layer's_highest_heavy_atom_Å": -1.8, "bader_charge_of_the_bound_molecule_e": -0.07, "binding_energy_eV": {"r²SCAN+rVV10": -0.88, "rev-vdW-DF2": -0.63, "optB88-vdW": -1.01, "spread": "0.38 eV (43%)"}, "vibrations": "estimated", "desorption": {"log10_prefactor_per_second_at_250_C": 17.6, "log10_rate_constant_per_second": {"r²SCAN+rVV10": [7.1, 9.2, 10.5], "rev-vdW-DF2": [10.0, 11.5, 12.4], "optB88-vdW": [5.5, 7.9, 9.4], "spread": [4.5, 3.6, 3.0]}}}, "fastest_reaction_by_r²SCAN+rVV10_at_250_C": {"equation": "Ru(tmm)(CO)₃ → C₇H₅O₃Ru* + H*, by C–H scission", "doubts": ["Some of these results are doubtful; see the notes after them."], "sort": "scission of one of its C–H bonds", "lengths_at_its_top_Å": {"C–H, parting": 1.58}, "reaction_energy_eV": {"r²SCAN+rVV10": -0.87, "rev-vdW-DF2": -0.49, "optB88-vdW": -0.67, "spread": "0.38 eV (44%)"}, "vibrations": "estimated", "log10_prefactor_per_second_at_250_C": 11.5, "notes_on_the_results": {"doubts": ["By r²SCAN+rVV10 at 250 °C its H could return within a second, so its rate holds only if that H is carried off."]}}, "notes_on_the_results": {"doubts": ["The whole precursor also has a lower state between the inhibitors. The rates don't wait in it, and so may be too high where it's cool."]}}}, "comparison": {"about": "These are calculated steps on ideal slabs, and no forecast of whether or where a film grows, even where the methods agree. A rule that we built on such steps called 22 of 50 published cases of selective deposition rightly (44%), where always saying “no selectivity” gets 25. What follows comes from the same states as the rates above. The precursor's uptake is how often an empty site gains it for at least a second. Where the bound molecule stays that long, every collision is assumed to count, less any that a calculated saddle before that state turns back. Otherwise it's the collisions times the chance of its likeliest reaction that leaves its central atom there. It has a range where a product can fall back or carry that atom off, or where the whole molecule, if it ignored its neighbours, would fill most sites but leaves within a second, as the further step that uses that state up takes a second or no time. Where r²SCAN+rVV10 has a by-product leave within that second, its calculated exit is the further step, and gives no range. By our own criterion the inhibitor stays where a lone molecule takes the layer's form within 100 s at 100 Pa, and then can't return to the gas within a second. A form that loses an H to a metal, or an acidic one to a bare metallic nitride's N or a metal's adsorbed O (whose hop to the metal is assumed), stays instead unless it's over 0.2 eV uphill in free energy, with that H adsorbed or gone as H₂ at 0.1 Pa, and always where we lack the H's energy. The layer is then taken to be complete, unless heat removes one of its molecules, or takes one over the top of a scission on a metal (other than a β hydrogen's), within a second, which may only thin it, and the precursor then has no rate. Nor has it where a form that wouldn't last crosses such a top, or loses one of two fragments other than H, sooner than it returns to the gas. Otherwise, where no form stays the surface is taken to be clean, though a few molecules may still break there, and where only another form does, whose layer wasn't calculated, the precursor has no rate. A layer is full by our own cut-off on what a further molecule gains, and a missing molecule's site is as it was before the inhibitor came. Further bonds, cross-links and reactions of a molecule's leftover ligands are left out, and only a few sorts of loss were searched. A form that has given off a by-product is assumed not to return, though on a hydroxylated oxide it might, by taking a neighbouring OH's proton.", "the_inhibitor's_fate": {"Ru(0001)": {"note": "These leave out its decomposition, which has no calculated rate.", "r²SCAN+rVV10": ["stays unless it decomposes", "stays unless it decomposes", "stays unless it decomposes"], "rev-vdW-DF2": ["stays unless it decomposes", "stays unless it decomposes", "stays unless it decomposes"], "optB88-vdW": ["stays unless it decomposes", "stays unless it decomposes", "stays unless it decomposes"]}, "SiOCH": {"r²SCAN+rVV10": ["reacts too slowly to stay", "reacts too slowly to stay", "reacts too slowly to stay"], "rev-vdW-DF2": ["reacts too slowly to stay", "reacts too slowly to stay", "reacts too slowly to stay"], "optB88-vdW": ["reacts too slowly to stay", "reacts too slowly to stay", "reacts too slowly to stay"], "HSE06-D3(BJ)": ["reacts too slowly to stay", "reacts too slowly to stay", "reacts too slowly to stay"], "ωB97M-V": ["reacts too slowly to stay", "reacts too slowly to stay", "reacts too slowly to stay"]}}, "log10_of_the_precursor's_uptake_on_Ru(0001)_over_that_on_SiOCH": {"without the inhibitor": {"r²SCAN+rVV10": [11.0, 10.3, "8.9 to 11.4"], "rev-vdW-DF2": [11.2, "9.9 to 11.8", "9.0 to 12.7"], "optB88-vdW": [8.2, "7.5 to 8.8", "7.0 to 10.2"], "spread": [3.0, 3.0, 2.5]}}, "at_250_C": {"the inhibitor": "By r²SCAN+rVV10, on Ru(0001) the inhibitor stays unless it decomposes, and on SiOCH it reacts too slowly to stay. On Ru(0001) no rate is given for the layer's loss by heat or H₂. The film's own surface is like Ru(0001), so in this model further doses of the inhibitor would fare on the film as they do there.", "without the inhibitor": "By r²SCAN+rVV10, on Ru(0001) the precursor binds by 4.2 eV and stays, and is assumed to be taken up at every collision, which is an upper limit, as any barrier on its way in is left out. On Ru(0001) its bound state already has a bond far longer than in the gas, and so is partly reacted. On SiOCH the precursor is taken up by reacting (O–H* + Ru(tmm)(CO)₃ → O–Ru(CO)₃(tmm·H)*), at about 10^-6 s⁻¹. On SiOCH that reaction may have an easier way than the one that is given, so the rate may be too low. Its calculated uptake is at least tenfold faster on Ru(0001) by all 3 methods."}}, "run_times": {"about": "Measured hours of all the calculations that this pair draws on, most of which other records share. A card is a GPU.", "programs": ["dft", "dft", "PET-MAD-S 1.6.0", "dft-python", "simple-dftd3 1.7"], "r²SCAN+rVV10": {"core_hours": 1280.84}, "rev-vdW-DF2": {"core_hours": 262.12}, "optB88-vdW": {"core_hours": 244.26}, "HSE06-D3(BJ)": {"core_hours": 18.21, "card_hours": 0.05}, "ωB97M-V": {"core_hours": 41.06, "card_hours": 0.1}, "searches, and other runs": {"core_hours": 498.39, "card_hours": 0.23}}}